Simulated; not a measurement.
{"formula": "PbHg2S2I2", "space_group": "P4/mbm", "property": "spin–orbit splittings at the band edges", "method": {"name": "r²SCAN with spin–orbit coupling", "program": "dft", "known_error": "In our tests on 11 semiconductors with no atom heavier than tellurium, r²SCAN's split-off energies were typically 5% under the measured ones (in Carrier and Wei, arXiv:cond-mat/0403409), while its gaps are usually too narrow, and its spin splittings have had only one test against measurement (Sakano et al., arXiv:1205.3005)."}, "notes": ["The bands, and so the gap, were made self-consistent with spin–orbit coupling, with no atom moved.", "The crystal has an inversion, which with time reversal keeps every level twofold, so no band's spins are split.", "The remaining notes are on the crystal's structure and ground state.", "Without spin–orbit coupling, the gap in r²SCAN+rVV10 of a compound of Pb, Bi or Po can be far wider than the real one, as it is in PbTe and Bi₂Te₃.", "With spin–orbit coupling a gap in r²SCAN+rVV10 is usually too narrow, so it needn't be nearer the real one than the gap without."], "caution": "The crystal's structure or ground state is in some doubt; see the notes after the results.", "values": {"r²SCAN_gap_without_the_coupling_eV": 1.83, "r²SCAN_gap_with_the_coupling_eV": 1.47, "valence_top_at": "Γ", "conduction_bottom_at": "Γ", "valence_spin_splitting_meV": 0, "valence_spin_splitting_coefficient_α_eV_Å": 0, "conduction_spin_splitting_meV": 0, "conduction_spin_splitting_coefficient_α_eV_Å": 0}, "structure": {"cell": {"a": 13.591, "c": 4.593}, "sites": [["Pb", "4g", 0.1339, 0.6339, 0], ["Hg", "8j", 0.0873, 0.1677, 0.5], ["S", "8j", 0.0743, 0.7627, 0.5], ["I", "2a", 0, 0, 0], ["I", "2c", 0, 0.5, 0.5], ["I", "4g", 0.3086, 0.8086, 0]], "relaxed_in": "r²SCAN+rVV10", "starting_structure": "a calculated one from the Materials Project"}, "ground_state": {"method": "r²SCAN+rVV10", "program": "dft", "energy_above_hull_meV_per_atom": 0, "magnetic_order": "none"}, "notes_on_the_results": {"notes": ["Without the coupling, neither edge is a threefold level that lies clear of the other bands, so no split-off energy is given.", "The remaining notes are on the crystal's structure and ground state.", "The ground state's band edges weren't searched for again with spin–orbit coupling, so its gap with that may be too wide."]}, "run_times": {"this_property": ["r²SCAN single point (28 atoms, 12 k-points): 18 s on 4 vCPUs (Intel Xeon).", "r²SCAN single point (28 atoms, 72 k-points): 9 s on 16 vCPUs (AMD EPYC).", "r²SCAN single point with band energies, 2 runs (28 atoms, 12 k-points): 21 s (bands at 20 k-points) and 22 s (bands at 50 k-points) on 16 vCPUs (AMD EPYC).", "r²SCAN+SOC single point with band energies (28 atoms, 12 k-points, with a search for the band edges over many further k-points): 74 s on 16 vCPUs (Intel Xeon).", "Together these used 35 vCPU-minutes."]}}